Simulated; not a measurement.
{"formula": "OsAsTe", "space_group": "P2_1/c", "property": "Mössbauer parameters", "of": {"nucleus": "189Os"}, "method": {"name": "r²SCAN", "program": "dft", "known_error": "These runs use's own PAW data, which differ from the ground state's."}, "notes": ["The parameters are for atoms at rest. Velocities are for the γ ray of 36.2 keV. The coupling is eQVzz, for the ground level's tabulated quadrupole moment Q of +860 mb (Stone, IAEA, INDC(NDS)-0833, 2021).", "The isomer shift is against a source of ¹⁸⁹Ir, from the density at the nucleus by a straight line that is fitted to the measured shifts of 5 sites. So few sites, none of them in an alloy, make the known error itself unsure, and three of them are complex ions, which we calculated in salts of our own choice. We haven't compared this nucleus's calculated couplings with measured ones.", "Spin–orbit coupling is left out, which can move the gradients at and beside Os and Te. In our tests it moved some heavy elements' by next to nothing, and Bi's in Bi₂Se₃ by over half.", "The remaining notes are on the crystal's structure and ground state.", "The gap in r²SCAN is typically 20 to 30% too narrow, by our tests."], "values": {"sites": {"Os": {"isomer_shift_mm_per_s": 0.83, "quadrupole_coupling_mm_per_s": 8.29, "Vzz_1e21_V_per_m2": 11.6, "asymmetry": 0.69, "Vzz_axis": "at 49° to its shortest bond (to As)"}}}, "structure": {"cell": {"a": 6.402, "b": 6.333, "c": 6.458, "beta": 112.91}, "sites": [["Os", "4e", 0.2154, 0.0088, 0.2042], ["As", "4e", 0.1463, 0.1441, 0.8295], ["Te", "4e", 0.3448, 0.6242, 0.131]], "relaxed_in": "r²SCAN", "starting_structure": "a calculated one from the Open Quantum Materials Database"}, "ground_state": {"method": "r²SCAN", "program": "dft", "energy_above_hull_meV_per_atom": 0, "magnetic_order": "none"}, "notes_on_the_results": {"notes": ["By Löwdin's projections in the DFT code, Os's d orbitals hold 7.24 electrons, and dxy + dx²−y² − (dxz + dyz)/2 − dz² is +0.11, with z along the axis of Vzz. These counts move charge from anions to cations, so they compare only between sites with like neighbours, and to about 0.03 electron. A positive imbalance makes Vzz more positive, but uneven p orbitals, which aren't counted, often outweigh it."]}, "run_times": {"this_property": ["r²SCAN single point with electric field gradients (12 atoms, 180 k-points): 46 s on 4 vCPUs (Intel Xeon).", "r²SCAN single point (12 atoms, 180 k-points): 48 s on 4 vCPUs (Intel Xeon).", "Together these used 6.3 vCPU-minutes."]}}